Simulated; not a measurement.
{"property": "how strain changes a hop's barrier", "host": "4H-SiC", "formula": "SiC", "defect": "an interstitial Ar", "symbol": "Ar_i", "method": "Plane-wave PAW DFT, in a supercell of 160 sites with one k-point away from Γ, Gaussian smearing of 0.01 eV and no symmetry, at 0 K and without vibrations, dispersion or spin–orbit coupling. The starts are the lowest form and the highest saddle of the lowest path for long-range travel that a search with elastic bands had found in r²SCAN, without strain and with an older build. r²SCAN relaxed the atoms to 0.005 eV/Å without strain, and to 0.01 at each strain of the series. The saddle, to twice those forces, came from a minimum-mode search that tested its curvature and order once but not its ends, and was mostly followed by relaxations across that mode and our own Newton steps along it. HSE06, PBEsol and DD-r²SCAN each moved the atoms again, without strain. Each method has its own lattice and elastic constants, and its cutoff's middle is 450 eV in r²SCAN, 390 eV in HSE06, 390 eV in PBEsol and 450 eV in DD-r²SCAN. DD-r²SCAN is a dielectric-dependent global hybrid on r²SCAN, whose 15.1% of exact exchange is the inverse of r²SCAN's optical permittivity. Each relaxed cell was searched for lower electronic states. A strained one starts from the unstrained structure and magnetic order, so another form may come lower under strain. Dipoles come from the stress less the perfect supercell's, averaged over the defect's own symmetry.", "known_error": "This kind missed its check against measurements. The main methods missed five measured migration volumes, all small, by 93% of their mean size on average. Only one was in a host with a gap, germanium, where r²SCAN has the right sign but over twice the size. No saddle's anisotropy was checked. A migration volume can depend on the supercell's size, mostly in oxides and Ge. In r²SCAN a larger supercell changed 13 of 77 migration volumes by over 10% and 0.5 Å³, with a median of 19% among those. Ten of them were among the 32 in oxides, and two among the five in Ge.", "definitions": "Strain and stress are positive in tension. The conventional cell's a lies along x and its b in the plane of x and y, and tensors are listed as xx, yy, zz, yz, xz and xy. The elastic dipole is minus the formation energy's slope in the strain, with the atoms' chemical potentials fixed. The relaxation volume is that energy's slope in the pressure, where 1 Å³ is 6.24 meV/GPa. It's the crystal's change of volume at a fixed number of sites. An atom's listed neighbours are only its nearest, and may leave out bonds that are over about a tenth longer. The barrier is the saddle's energy over the lowest form's, which needn't lie beside it, and leaves out the defect's formation. The migration dipole is the saddle's less the mean over the lowest form's orientations, and a positive migration volume means that pressure raises the barrier. Under biaxial strain the crystal is a film on the named plane with a free face, and under uniaxial stress a bar along the named direction with free sides, both by linear elasticity. Slopes are for the printed orientation under each equivalent plane or direction. The series takes at each sign the one that lowers the energy most, as if the defect could turn, and does so for the form and the saddle separately, so it gives the easiest copy of this hop, which needn't be enough for long-range travel. The barrier's slopes hold only while a strain splits the lowest form's orientations by less than kT.", "notes": ["This charge needn't be the stable one at a given Fermi level.", "Without strain, one such path runs only within one plane, or any equivalent one, and the search found none as low that spreads further.", "HSE06 has no value for the saddle, since its run didn't finish.", "DD-r²SCAN has no value for the saddle, since its run didn't finish.", "At a biaxial strain of +1% in r²SCAN, the search took the saddle to another electronic state, 0.13 eV lower.", "At a biaxial strain of +2% in r²SCAN, the saddle may have changed its form, as its spin moved.", "The series has no value for the saddle at a uniaxial strain of +1%, since its run didn't finish."], "host_crystal": {"space_group": "P6_3mc", "a_b_c_Å": {"r²SCAN": [3.078, 3.078, 10.077], "HSE06": [3.073, 3.073, 10.056], "PBEsol": [3.078, 3.078, 10.075], "DD-r²SCAN": [3.069, 3.069, 10.048]}, "volume_per_atom_Å3": {"r²SCAN": 10.33, "HSE06": 10.28, "PBEsol": 10.33, "DD-r²SCAN": 10.25}, "bulk_modulus_GPa": {"r²SCAN": 227, "HSE06": 233, "PBEsol": 222, "DD-r²SCAN": 235}, "elastic_constants_in_r²SCAN_GPa": {"C11": 524, "C12": 108, "C13": 51, "C33": 573, "C44": 172, "C66": 208}, "band_gap_eV": {"r²SCAN": 2.61, "HSE06": 3.15, "PBEsol": 2.12, "DD-r²SCAN": 3.51}, "gap_under_pressure_meV_per_GPa": {"r²SCAN": 2.2, "HSE06": 2.4, "PBEsol": 1.1, "DD-r²SCAN": 3.0}}, "lowest_form": {"charge": 0, "net_spin_μB": 0, "structure_in_r²SCAN": {"point_group_within_0.1_Å": "3m", "in_words": "One Ar lies between the sites, with 1 Si at 2.02 Å and 1 C at 2.14 Å. One Si lies between the sites, with 4 C at 1.89 to 2.00 Å and 1 Ar at 2.02 Å. One C lies between the sites, with 4 Si at 1.85 to 1.89 Å and 1 Ar at 2.14 Å. A site of Si, which in the perfect crystal has 4 neighbours at a mean 1.89 Å, is empty, with 3 C at 2.04 to 2.05 Å from its middle. A site of C, which in the perfect crystal has 4 neighbours at a mean 1.89 Å, is empty, with 3 Si at 2.04 Å from its middle.", "nearest_atoms_Å": ["Si 0.00 0.00 -2.06", "Ar 0.00 0.00 -0.04", "C 0.00 0.00 2.10", "Si 0.00 -1.84 1.83", "Si -1.59 0.92 1.83", "Si 1.59 0.92 1.83", "C 1.62 -0.94 -1.79", "C -1.61 -0.93 -1.79", "Si 0.00 0.00 3.99", "C 0.00 1.87 -1.79", "C 0.00 0.00 -4.06"]}, "Bader_charges_and_volumes_in_r²SCAN": "Ar -0.22 e and 14.2 Å³; Si +2.96 e and 3.6 Å³; C -2.75 e and 13.6 Å³; the perfect host's C -2.89 e and 16.4 Å³; the perfect host's Si +2.89 e and 4.2 Å³", "elastic_dipole_eV": {"r²SCAN": [15.8, 15.8, 53.4, 0.0, 0.0, 0.0], "HSE06": [15.7, 15.7, 53.1, 0.0, 0.0, 0.0], "PBEsol": [14.7, 14.7, 50.2, 0.0, 0.0, 0.0], "DD-r²SCAN": [16.0, 16.0, 54.4, 0.0, 0.0, 0.0]}, "relaxation_volume_Å3": {"r²SCAN": 20.1, "HSE06": 19.5, "PBEsol": 19.2, "DD-r²SCAN": 19.8}}, "saddle": {"charge": 0, "net_spin_μB": 0, "structure_in_r²SCAN": {"point_group_within_0.1_Å": "m", "in_words": "One Ar lies between the sites, with 1 Si at 2.02 Å, 1 C at 2.17 Å, 2 Si at 2.35 to 2.36 Å and 4 C at 2.40 to 2.41 Å. One Si has 3 C at 1.79 to 1.91 Å and 1 Ar at 2.02 Å, and lies 0.73 Å from a site of Si, which in the perfect crystal has 4 neighbours at a mean 1.89 Å. The host's other largest moves are C by 0.66 Å.", "nearest_atoms_Å": ["Si 0.56 0.32 -0.78", "Ar -0.56 -0.32 0.78", "C 2.10 1.21 -0.75", "C -1.09 1.28 -0.93", "C 0.56 -1.59 -0.92", "C 0.60 0.34 2.49", "Si -2.63 0.32 -0.12", "Si -1.03 -2.45 -0.12", "C -2.60 0.33 1.87", "C -1.00 -2.42 1.87"]}, "Bader_charges_and_volumes_in_r²SCAN": "Ar -0.34 e and 12.3 Å³; Si +2.78 e and 4.8 Å³", "elastic_dipole_eV": {"r²SCAN": [21.7, 20.0, 54.0, 2.7, 4.8, 1.5], "PBEsol": [22.0, 20.3, 47.8, 2.2, 3.8, 1.5]}, "relaxation_volume_Å3": {"r²SCAN": 22.6, "PBEsol": 21.8}}, "hop": {"largest_moves_between_its_ends": "Ar by (1.6, 0.9, 0.1) Å, Si by (-0.1, -0.1, -1.0) Å and C by (-0.1, -0.1, 0.9) Å", "barrier_eV": {"r²SCAN": 2.26, "PBEsol": 1.98}, "migration_dipole_eV": {"r²SCAN": [5.9, 4.2, 0.6, 2.7, 4.8, 1.5], "PBEsol": [7.4, 5.7, -2.3, 2.2, 3.8, 1.5]}, "migration_volume_Å3": {"r²SCAN": 2.5, "PBEsol": 2.5}, "slopes_of_the_barrier": {"meV_per_%_of_biaxial_strain": {"(0 0 1)": {"r²SCAN": -99, "PBEsol": -135}}, "meV_per_%_of_strain_under_uniaxial_stress": {"[1 0 0], [1 1 0]": {"r²SCAN": -50, "PBEsol": -63}, "[0 1 0]": {"r²SCAN": -20, "PBEsol": -32}}}, "classical_rates_with_an_assumed_prefactor_of_1e13_per_s": {"at_400_°C": {"log10_of_hops_per_s": {"r²SCAN": -3.9, "PBEsol": -1.8}, "factor_at_1_GPa_of_pressure": {"r²SCAN": 0.77, "PBEsol": 0.76}, "range_of_the_methods_in_decades": 2.1}, "at_1000_°C": {"log10_of_hops_per_s": {"r²SCAN": 4.0, "PBEsol": 5.2}, "factor_at_1_GPa_of_pressure": {"r²SCAN": 0.87, "PBEsol": 0.87}, "range_of_the_methods_in_decades": 1.1}}}, "agreement_of_the_methods": "Each of the defect's volumes and slopes has 2 to 4 methods. Of the 6 that aren't close to zero, they agree on every sign, and their range is a median 13% of the largest size.", "series_in_r²SCAN": {"hydrostatic_pressure": {"volume_change_%": [-1.5, 0.0, 1.5], "pressure_GPa": [3.51, 0.0, -3.3], "lowest_form": {"change_in_formation_energy_meV": [432, 0, -423], "mean_distance_from_Ar_to_its_1_nearest_Si_Å": [2.013, 2.021, 2.03]}, "saddle": {"change_in_formation_energy_meV": [486, 0, -474], "mean_distance_from_Ar_to_its_1_nearest_Si_Å": [2.013, 2.019, 2.026]}, "barrier_eV": [2.317, 2.262, 2.212]}, "biaxial_strain_on_(0 0 1)": {"strain_%": [-2.0, -1.0, 0.0, 1.0, 2.0], "stress_GPa": [-13.58, -6.51, 0.0, 5.98, 11.45], "volume_change_per_unit_strain": 1.82, "lowest_form": {"change_in_formation_energy_meV": [424, 217, 0, -227, -464], "mean_distance_from_Ar_to_its_1_nearest_Si_Å": [2.017, 2.019, 2.021, 2.024, 2.027]}, "saddle": {"change_in_formation_energy_meV": [738, 351, 0, -314, -672], "mean_distance_from_Ar_to_its_1_nearest_Si_Å": [2.01, 2.017, 2.019, 2.05, 2.107]}, "barrier_eV": [2.576, 2.397, 2.262, 2.175, 2.055]}, "uniaxial_stress_along_[1 0 0]_unless_another_is_named": {"strain_%": [-1.0, 0.0, 1.0], "stress_GPa": [-5.12, 0.0, 4.86], "volume_change_per_unit_strain": 0.73, "lowest_form": {"change_in_formation_energy_meV": [79, 0, -92], "mean_distance_from_Ar_to_its_1_nearest_Si_Å": [2.021, 2.021, 2.023]}, "saddle": {"direction": ["[0 1 0]", null, null], "change_in_formation_energy_meV": [109, 0, null], "mean_distance_from_Ar_to_its_1_nearest_Si_Å": [2.023, 2.019, null]}, "barrier_eV": [2.293, 2.262, null]}}, "run_times": ["r²SCAN relaxation and search for lower states of the perfect supercell, in the DFT code (160 atoms): 68 s on 8 vCPUs (AMD EPYC).", "r²SCAN relaxation and search for lower states, in the DFT code (161 atoms): 97 s on 8 vCPUs (Intel Xeon).", "r²SCAN relaxations and searches for lower states under strain of the perfect supercell, in the DFT code, 4 runs (160 atoms): 83 to 167 s each on 8 vCPUs (AMD EPYC).", "r²SCAN relaxations and searches for lower states under strain, in the DFT code (161 atoms): 564 s on 8 vCPUs (Intel Xeon).", "r²SCAN saddle search and search for lower states, in the DFT code (161 atoms): 460 s on 8 vCPUs (Intel Xeon).", "r²SCAN saddle searches and searches for lower states under strain, in the DFT code (161 atoms): 21,656 s on 8 vCPUs (Intel Xeon).", "HSE06 relaxation and search for lower states of the perfect supercell, in the DFT code (160 atoms): 23 s on one H100.", "HSE06 relaxation and search for lower states, in the DFT code (161 atoms): 810 s on 8 vCPUs (AMD EPYC 9755).", "HSE06 saddle search and search for lower states, in the DFT code, 2 runs (161 atoms): 8,772 to 14,048 s each on 8 vCPUs (AMD EPYC 9755, Intel Xeon).", "PBEsol relaxation and search for lower states of the perfect supercell, in the DFT code (160 atoms): 33 s on 8 vCPUs (AMD EPYC).", "PBEsol relaxation and search for lower states, in the DFT code (161 atoms): 52 s on 8 vCPUs (Intel Xeon).", "PBEsol saddle search and search for lower states, in the DFT code (161 atoms): 208 s on 8 vCPUs (Intel Xeon).", "DD-r²SCAN relaxation and search for lower states of the perfect supercell, in the DFT code (160 atoms): 25 s on one H200.", "DD-r²SCAN relaxation and search for lower states, in the DFT code (161 atoms): 30 s on one H100.", "DD-r²SCAN saddle search and search for lower states, in the DFT code, 2 runs (161 atoms): 171 s each on one H100."]}